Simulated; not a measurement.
{"formula": "Cd2SiO4", "space_group": "Fddd", "property": "Seebeck coefficient against doping and temperature", "of": {"carriers": "electrons"}, "method": {"name": "Boltzmann equation at a constant relaxation time, on HSE06's bands with spin–orbit coupling, as our own script fitted them to its levels and r²SCAN's", "program": "The DFT code and BoltzTraP2 26.3.1", "known_error": "In our only tests with gaps over 1 eV in r²SCAN, on three oxides and TiCoSb, whose gaps reach 2.2 eV, it fell short of all 14 measured coefficients, typically by a third."}, "notes": ["BoltzTraP2 interpolated the bands from 164 k-points that symmetry leaves distinct, and misses further points near the edges by about 3 meV.", "Each mass is that of one parabolic band with as many electrons and the same conductivity or Seebeck coefficient.", "The values without an axis are for grains of all orientations side by side.", "While one sign of carrier conducts, the coefficient depends on how the relaxation time changes with energy, and not on its length. The second set of values has scattering in proportion to the density of states, which in doped crystals missed measurements by more, nearly always falling short, and sometimes had the wrong sign.", "The highest power factor is sought among the dopings of 10¹⁷ to 10²¹ per cm³ that give the coefficient the carriers' own sign, and leave the Fermi level within 0.5 eV of the gap.", "Doping only moves the Fermi level in the static crystal's bands, which is crude at 10²¹ per cm³. Phonon drag and polarons are left out, and whether the crystal can be so doped or so heated isn't calculated.", "The remaining notes are on the crystal's structure and ground state.", "The gap of an oxide of Zn, Cd, In or tetravalent Sn in r²SCAN is often half the real one."], "caution": "Some of these results are doubtful; see the notes after them.", "values": {"net_doping_per_cm3": [1e+18, 1e+19, 1e+20, 1e+21], "seebeck_coefficient_microvolt_per_K": {"300 K": [-350, -166, -46, null], "600 K": [-440, -247, -89, null], "900 K": [-494, -298, -125, null]}, "seebeck_coefficient_with_scattering_by_density_of_states_microvolt_per_K": {"300 K": [-301, -126, -28, null], "600 K": [-391, -201, -57, null], "900 K": [-443, -250, -85, null]}, "seebeck_coefficient_by_axis_microvolt_per_K": {"a": {"300 K": [-350, -166, -46, null], "600 K": [-440, -247, -89, null], "900 K": [-493, -298, -125, null]}, "b": {"300 K": [-350, -166, -46, null], "600 K": [-440, -247, -88, null], "900 K": [-493, -298, -124, null]}, "c": {"300 K": [-350, -166, -47, null], "600 K": [-440, -247, -89, null], "900 K": [-494, -298, -125, null]}}, "conductivity_over_relaxation_time_1e18_per_ohm_m_s": {"300 K": [0.085, 0.84, 7.9, null], "600 K": [0.083, 0.82, 7.8, null], "900 K": [0.081, 0.8, 7.7, null]}, "conductivity_over_relaxation_time_by_axis_1e18_per_ohm_m_s": {"a": {"300 K": [0.08, 0.79, 7.4, null], "600 K": [0.078, 0.77, 7.3, null], "900 K": [0.076, 0.75, 7.2, null]}, "b": {"300 K": [0.079, 0.78, 7.3, null], "600 K": [0.077, 0.76, 7.2, null], "900 K": [0.075, 0.74, 7.1, null]}, "c": {"300 K": [0.096, 0.95, 9.0, null], "600 K": [0.094, 0.93, 8.9, null], "900 K": [0.091, 0.91, 8.7, null]}}, "fermi_level_above_the_conduction_band_bottom_eV": {"300 K": [-0.04, 0.04, 0.23, null], "600 K": [-0.13, 0.0, 0.22, null], "900 K": [-0.25, -0.06, 0.2, null]}, "conductivity_mass_in_electron_masses": {"300 K": [0.33, 0.33, 0.36, null], "600 K": [0.34, 0.34, 0.36, null], "900 K": [0.35, 0.35, 0.37, null]}, "seebeck_mass_in_electron_masses": {"300 K": [0.33, 0.33, 0.34, null], "600 K": [0.33, 0.33, 0.34, null], "900 K": [0.33, 0.33, 0.34, null]}, "highest_power_factor_over_relaxation_time_1e10_W_per_m_K2_s": {"300 K": 2.4, "600 K": 6.6, "900 K": 12}, "doping_at_that_power_factor_per_cm3": {"300 K": 2e+19, "600 K": 5e+19, "900 K": 9e+19}, "seebeck_coefficient_at_that_power_factor_microvolt_per_K": {"300 K": -129, "600 K": -133, "900 K": -134}, "gap_of_these_bands_eV": 3.21}, "structure": {"origin_choice": 2, "cell": {"a": 6.013, "b": 9.815, "c": 11.871}, "sites": [["Cd", "16f", 0.125, 0.4407, 0.125], ["Si", "8a", 0.125, 0.125, 0.125], ["O", "32h", 0.0306, 0.2709, 0.4488]], "relaxed_in": "r²SCAN", "starting_structure": "a calculated one from the Materials Project"}, "ground_state": {"method": "r²SCAN", "program": "dft", "energy_above_hull_meV_per_atom": 0, "magnetic_order": "none"}, "notes_on_the_results": {"notes": ["The bands are r²SCAN's, corrected by a fit to HSE06's own levels at 38 k-points. Near the edges the fit misses a point that is left out of it by about 4 meV, on average.", "The bands have a gap of 3.21 eV, against a gap of 2.18 eV in r²SCAN with spin–orbit coupling.", "Within 0.3 eV of their bottom, the conduction bands have minima at Γ (one valley).", "A null Seebeck coefficient at one doping is where the Fermi level would lie over 0.5 eV beyond the gap, which wasn't calculated."]}, "run_times": {"this_property": ["r²SCAN+SOC single point with band energies, 6 runs (14 atoms, 63 k-points): from 9 s (bands at 9 k-points) to 20 s (bands at 65 k-points) on 16 vCPUs (AMD EPYC), summing to 77 s.", "Gaussian-process model of a hybrid's correction to the bands, 3 runs: 1 s each on 4 vCPUs (AMD EPYC), summing to 3 s.", "HSE06+SOC single point with band energies, 2 runs (14 atoms, 3×3×3 k-mesh, light settings): 87 s (bands at 18 k-points) and 93 s (bands at 12 k-points) on 16 vCPUs (AMD EPYC).", "BoltzTraP2, band interpolation and Boltzmann transport (14 atoms, 8 bands, 164 irreducible k-points): 4 s on 4 vCPUs (AMD EPYC).", "BoltzTraP2, band interpolation and search for valleys (14 atoms, 8 bands, 164 irreducible k-points): 2 s on 4 vCPUs (AMD EPYC).", "Together these used 69 vCPU-minutes."]}}